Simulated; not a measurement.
{"formula": "ZnCrO3", "space_group": "C2/c", "property": "Bader charges", "method": {"name": "r²SCAN+U (U = 1 eV on Cr), with Bader's analysis of the density", "program": "our DFT code", "known_error": "In our tests on over 100 crystals, our DFT code's and VASP's mean charges of an element differed by 0.01 e in the median, and by about 0.3 e at most, in perchlorates, where our DFT code's match a calculation with all the electrons."}, "notes": ["Sites are numbered by element in the order of the structure's list, and are given only where an element's atoms differ by 0.05 e or more.", "A Bader charge is not an oxidation state: in a salt it's usually smaller, and in an alloy it also counts how the atoms share the space.", "Our own script averages the atoms' charges, and gives any maximum of the density on a bond between two like atoms of a non-metal or metalloid to those atoms.", "The remaining notes are on the crystal's structure and ground state.", "r²SCAN+U can choose the wrong magnetic order, or give one to a crystal that really has none."], "values": {"mean_charges_e": {"Zn": 1.36, "Cr": 2.07, "O": -1.14}, "charges_of_unlike_sites_e": {"O1": -1.21, "O2": -1.09, "O3": -1.13}, "mean_basin_volumes_Å3": {"Zn": 10.1, "Cr": 6.9, "O": 11.9}}, "structure": {"cell": {"a": 9.694, "b": 8.497, "c": 5.152, "beta": 96.73}, "sites": [["Zn", "8f", 0.1969, 0.0963, 0.309], ["Cr", "4e", 0, 0.4031, 0.25], ["Cr", "4e", 0, 0.7696, 0.25], ["O", "8f", 0.1005, 0.415, 0.6093], ["O", "8f", 0.1032, 0.2602, 0.0982], ["O", "8f", 0.1291, 0.1007, 0.6488]], "relaxed_in": "r²SCAN+U (U = 1 eV on Cr)", "starting_structure": "a calculated one from the Alexandria database"}, "ground_state": {"method": "r²SCAN+U", "program": "our DFT code", "energy_above_hull_meV_per_atom": 78, "magnetic_order": "ferromagnetic"}, "notes_on_the_results": {"notes": ["The remaining notes are on the crystal's structure and ground state.", "In our tests on oxides of tetravalent or pentavalent Cr, so narrow a gap in r²SCAN with a U was typically a quarter of HSE06's. So it may be several times too narrow, though the only one that we could set against measurement was too wide."]}, "run_times": {"this_property": ["Our DFT code, r²SCAN+U single point with Bader charges (20 atoms, 256 k-points, spin-polarised): 55 s on 16 vCPUs (AMD EPYC)."]}}